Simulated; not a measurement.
{"formula": "LiLu2OsO6", "space_group": "P2_1/c", "property": "Mössbauer parameters", "of": {"nucleus": "189Os"}, "method": {"name": "r²SCAN", "program": "dft", "known_error": "These runs use the DFT code's usual PAW data, as the ground state did."}, "notes": ["The parameters are for atoms at rest. Velocities are for the γ ray of 36.2 keV. The coupling is eQVzz, for the ground level's tabulated quadrupole moment Q of +860 mb (Stone, IAEA, INDC(NDS)-0833, 2021).", "The hyperfine field rests on the calculated magnetic order, leaves out its orbital and dipolar parts, which can be as large, and isn't given as a value. It has hardly been tested at this nucleus, and may be several times off.", "The isomer shift is against a source of ¹⁸⁹Ir, from the density at the nucleus by a straight line that is fitted to the measured shifts of 5 sites. So few sites, none of them in an alloy, make the known error itself unsure, and three of them are complex ions, which we calculated in salts of our own choice. We haven't compared this nucleus's calculated couplings with measured ones.", "Spin–orbit coupling is left out, which can move the gradients at and beside Lu and Os. In our tests it moved some heavy elements' by next to nothing, and Bi's in Bi₂Se₃ by over half.", "The gradients are those of the magnetic state, whose order, uneven filling of the orbitals or slight distortion can give a site a gradient or an asymmetry that the structure's symmetry forbids.", "The gradient at Os depends on how its open d shell is filled, which spin–orbit coupling, left out here, can change. In our tests on four salts of Fe with nearly degenerate d orbitals, the splittings were mostly 1.6 to 3 times too large.", "Where the asymmetry is near 1, the signs and Vzz's axis say little.", "A range runs over a site's atoms, which the magnetic state makes differ.", "The remaining notes are on the crystal's structure and ground state.", "With spin–orbit coupling a gap in r²SCAN is usually too narrow, so it needn't be nearer the real one than the gap without.", "The magnetic orders were compared without spin–orbit coupling, which is strong on Os, and can change which is lowest.", "r²SCAN can choose the wrong magnetic order, or give one to a crystal that really has none."], "caution": "The crystal's structure or ground state is in some doubt; see the notes after the results.", "values": {"sites": {"Os": {"isomer_shift_mm_per_s": -0.2, "quadrupole_coupling_mm_per_s": {"from": -1.9, "to": 2.32}, "Vzz_1e21_V_per_m2": {"from": -2.67, "to": 3.25}, "asymmetry": {"from": 0.86, "to": 0.92}, "contact_hyperfine_field_T": null}}}, "structure": {"cell": {"a": 5.198, "b": 5.581, "c": 9.09, "beta": 123.21}, "sites": [["Li", "2a", 0, 0, 0], ["Lu", "4e", 0.2177, 0.0773, 0.7449], ["Os", "2d", 0.5, 0, 0.5], ["O", "4e", 0.135, 0.1845, 0.4416], ["O", "4e", 0.252, 0.7047, 0.4275], ["O", "4e", 0.3919, 0.0535, 0.2591]], "relaxed_in": "r²SCAN", "starting_structure": "a guess, made by putting other elements into another crystal's structure, and relaxing or resizing it with learned potentials"}, "ground_state": {"method": "r²SCAN", "program": "dft", "energy_above_hull_meV_per_atom": 0, "magnetic_order": "antiferromagnetic"}, "notes_on_the_results": {"notes": ["At Os the calculation gives a contact hyperfine field of size 103.1 T.", "By Löwdin's projections in the DFT code, Os's d orbitals hold 5.74 electrons, and dxy + dx²−y² − (dxz + dyz)/2 − dz² is 0.00, with z along the axis of Vzz. These counts move charge from anions to cations, so they compare only between sites with like neighbours, and to about 0.03 electron. A positive imbalance makes Vzz more positive, but uneven p orbitals, which aren't counted, often outweigh it.", "The remaining notes are on the crystal's structure and ground state.", "The ground state's band edges weren't searched for again with spin–orbit coupling, so its gap with that may be too wide.", "Without a U, the gap in r²SCAN of a compound with moments on an open d shell can be several times too narrow."]}, "run_times": {"this_property": ["r²SCAN single point with electric field gradients (40 atoms, 96 k-points, spin-polarised): 3.7 min on 16 vCPUs (Intel Xeon).", "r²SCAN single point (40 atoms, 96 k-points, spin-polarised): 3.7 min on 16 vCPUs (Intel Xeon).", "Together these used 2.0 vCPU-hours."]}}